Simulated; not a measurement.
{"formula": "Rb3K3PuBr8", "space_group": "R-3m", "property": "magnetic ground state among collinear orders", "method": {"name": "r²SCAN+rVV10", "program": "dft", "known_error": "On compounds of Ce, Yb and the actinides in our tests, it told rightly whether a magnet has a net moment or is an antiferromagnet in 29 of 41, and gave moments to 30 of 43 that have no magnetic order."}, "notes": ["The moments are spins alone, and a site's is that within a sphere whose radius is about 0.4 of its atom's shortest bond.", "A partly filled 5f shell has several states in r²SCAN, and a calculation can end in one that is up to 0.1 eV per atom above the lowest, with another gap and another ranking of the magnetic orders. In our tests, r²SCAN put plutonium's dihalides, Pu₂Cl₅ and Pu₂Br₅ 50 to 150 meV per atom below mixtures of the metal and the trihalide. That is doubtful, since a study of the phase diagram of Pu and PuCl₃ found no lower chloride (Los Alamos report LADC-5728).", "The moments on plutonium are the spins alone, without the orbital moment, which opposes the spin and is usually as large or larger. The real moments on plutonium, and their order, may be quite different, or they may vanish. With five 5f electrons plutonium's real moment is about 1 μB at most, and with six it is zero, so a larger spin here doesn't mean a larger real moment.", "r²SCAN puts the filled 5f levels of plutonium too high and the empty ones too low, so the real gap may be much wider than r²SCAN's, as it was by 1.5 to 2 eV in our tests of three dioxides. Spin–orbit coupling, which is left out, splits the 5f bands of plutonium, and may change the band gap markedly."], "caution": "Some of these results are doubtful; see the notes after them.", "values": {"magnetic_order": "antiferromagnetic", "kind_of_order_is_decided_in_this_method": false, "net_moment_μB_per_formula_unit": 0.0, "site_moments_μB": {"Pu": [5.56, -5.56]}, "list_of_orders": [{"order": "the ground state's order (spins opposed in none of the Pu–Pu pairs at 9.36 Å and all at 9.50 Å)", "energy_meV_per_magnetic_atom": -41}, {"order": "spins opposed in 2/3 of the Pu–Pu pairs at 9.36 Å and 1/3 at 9.50 Å", "energy_meV_per_magnetic_atom": -41}, {"order": "spins opposed in 2/3 of the Pu–Pu pairs at 9.36 Å and 2/3 at 9.50 Å", "energy_meV_per_magnetic_atom": -41}, {"order": "parallel spins", "energy_meV_per_magnetic_atom": 0}]}, "structure": {"cell": {"a": 9.333, "c": 23.553}, "sites": [["Rb", "9d", 0.5, 0, 0.5], ["K", "9e", 0.5, 0, 0], ["Pu", "3a", 0, 0, 0], ["Br", "6c", 0, 0, 0.2545], ["Br", "18h", 0.1542, 0.8458, 0.0731]], "relaxed_in": "r²SCAN+rVV10", "starting_structure": "a calculated one from the Alexandria database"}, "ground_state": {"method": "r²SCAN+rVV10", "program": "dft", "energy_above_hull_meV_per_atom": 29}, "notes_on_the_results": {"notes": ["By their coarse meshes of k-points, the list's energies can be several meV off.", "The magnetic order is undecided, since the states that were compared may fill their orbitals differently. The values are for the one that ends lowest. Spins are parallel out to 9.33 Å, and opposed in all of the Pu–Pu pairs at 9.52 Å and in all at 13.33 Å. The spins form alternating (001) layers, 7.9 Å apart. With its spins parallel, the net moment is 5.99 μB per formula unit, which counts the spin outside the spheres too.", "This is the lowest state found from six collinear starts. The list's distances and energies, per Pu, are from rougher runs with fewer k-points, on the structure relaxed from parallel spins. With the two compared states relaxed and with the full k-points, this state lies 147 meV per Pu below parallel spins.", "Started afresh as the opposed orders were, parallel spins lie at −42 meV per Pu too, with another filling of the orbitals. So the differences from parallel spins in the list aren't couplings of the spins, and the order is in doubt.", "The spins lie far apart for so large a coupling. So the final difference probably comes from a distortion or a state that only one of the orders reached.", "Its bands and formation energy have no values with spin–orbit coupling, since the further runs for that didn't find the crystal's gap again, even without the coupling.", "The sizes of their spin moments in μB with the coupling, and in brackets without it, are: Pu 5.37 (5.53)."]}}